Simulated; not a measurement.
{"formula": "MgZn2Te3", "space_group": "Cc", "property": "point defect", "of": {"defect": "F on Te's site", "site": ["Te", "4a", 0.3681, 0.4094, 0.1139]}, "method": {"name": "r²SCAN+rVV10 supercell at one k-point, searched from several starting structures in PBEsol, corrected for its size, and set against HSE06's band edges", "program": "VASP 6.6.1, with our DFT code for the band edges and the permittivity, and pydefect 0.10.1 for the correction", "known_error": "Twenty donors' levels were 0.15 eV from measured ones on average, but the seven deeper than 0.1 eV were 0.4 off and the worst 1.4; formation energies were 0.5 eV off for Schottky and Frenkel pairs, nearly all in halides, and a like calculation of neutral oxygen vacancies was 0.8 eV off."}, "notes": ["Charges from +1 to −3 were calculated, in a supercell of 48 atoms whose images lie 11.6 Å apart. There, at one mean-value k-point, away from Γ, VASP relaxed 24 defect structures with PBEsol, and then, with r²SCAN+rVV10, the best at each charge that the defect held. A relaxation stops, often at its first step in the second functional, once it is predicted to gain under 4 meV more in the first or 8 meV in the second, and that gain is counted. One that runs out of steps may have up to 50 meV left. The size correction (after Kumagai and Oba) uses a static permittivity of 9.2 to 9.3 by axis. Of three sites it is on the one that is lowest at a charge of +1, by 0.70 and 0.70 eV in PBEsol. Its other charges were started only there, and on another site its levels may differ.", "F₂ is taken as no richer than at 1000 K and 1 bar, and all else is at 0 K.", "The remaining notes are on the crystal's structure and ground state.", "The gap in r²SCAN+rVV10 is typically 20 to 30% too narrow, by our tests.", "With spin–orbit coupling a gap in r²SCAN+rVV10 is usually too narrow, so it needn't be nearer the real one than the gap without."], "caution": "Some of these results are doubtful; see the notes after them.", "structure": {"cell": {"a": 7.594, "b": 13.187, "c": 7.57, "beta": 109.24}, "sites": [["Mg", "4a", 0, 0.0854, 0], ["Zn", "4a", 0.0005, 0.2537, 0.4993], ["Zn", "4a", 0.0011, 0.417, -0.0005], ["Te", "4a", 0.3681, 0.4094, 0.1139], ["Te", "4a", 0.3702, 0.2424, 0.6284], ["Te", "4a", 0.3875, 0.082, 0.1295]], "relaxed_in": "r²SCAN+rVV10", "starting_structure": "a calculated one from the Alexandria database"}, "values": {"host_band_gap_eV": 2.59, "stable_charges": [1, -1], "transition_levels": [{"charges": "+1/-1", "above_valence_band_eV": 1.5, "below_conduction_band_eV": 1.09}], "formation_energy_with_fermi_level_at_valence_band_top_eV": {"+1": 0.57, "0": 2.53, "-1": 3.57, "-2": 6.4, "-3": 9.04}, "formation_energy_with_fermi_level_in_mid_gap_eV": 1.86, "growth_for_these_energies": {"favours_the_defect": "most", "chemical_potentials_from_elements_at_0_K_eV": {"F": -5.31, "Te": -1.07}, "in_equilibrium_with": ["the phases into which the crystal would decompose, in its place", "elemental Zn", "solid MgTe from the Materials Project", "solid ZnTe from the Materials Project", "solid MgF₂ from the Materials Project"]}, "capture_of_a_carrier": {"charge_before": 0, "captures": "electron", "zero_phonon_line_eV": 1.55, "relaxation_energy_eV": 1.54, "mean_phonon_energy_meV": 11, "huang_rhys_factor": 140.6, "classical_barrier_to_nonradiative_capture_eV": 0.0, "emission_peak_if_radiative_eV": null, "emission_width_at_300_K_eV": null}}, "ground_state": {"method": "r²SCAN+rVV10", "program": "our DFT code", "energy_above_hull_meV_per_atom": 15, "magnetic_order": "none"}, "notes_on_the_results": {"notes": ["Aligned by the mean electrostatic potential, HSE06's valence-band top lies 0.27 eV below r²SCAN+rVV10's, and its conduction-band bottom 0.15 eV above r²SCAN+rVV10's, whose gap is 2.17 eV with the supercell's settings. These values leave out spin–orbit coupling, which narrows the ground state's gap by 0.25 eV. Unless it is said below, a deep level stays put while those edges move, so its depth changes by that edge's shift.", "The level (+1/−1) takes more than one electron at once (negative U), and there the charge 0 lies 0.46 eV higher.", "At a charge of +1, it has 2 Mg at 1.90 Å, where Te had 2 Zn at 2.64 Å and 2 Mg at 2.77 Å (of which 2 Zn are now 3.90 to 4.04 Å away), and lies 1.1 Å off the site. At a charge of −1, it has 2 Mg at 1.89 Å, where Te had 2 Zn at 2.64 Å and 2 Mg at 2.77 Å (of which 2 Zn are now 3.21 to 3.29 Å away), and lies 1.4 Å off the site, and one Zn atom has moved 1.1 Å off its site.", "At a charge of −3 it or the atoms near it can rearrange, but the best such structure that was found misses being stable by 0.30 eV where it comes nearest: it has 2 Mg at 1.88 to 1.90 Å, where Te had 2 Zn at 2.64 Å and 2 Mg at 2.77 Å (of which 2 Zn are now 3.23 Å away), and lies 2.0 Å off the site, and 2 Zn atoms have moved 1.4 to 1.7 Å off their sites.", "These energies put the crystal 15 meV per atom above its competing phases of other formulas, which is within the functional's error, so it is taken as level with them, which narrows the chemical potentials' range or fixes them.", "At a charge of 0 the defect can capture an electron from the conduction-band bottom, which frees 1.55 eV. The atoms then move, by 14.3 amu^½ Å in mass-weighted distance, and give 1.54 eV to phonons, so the emission peaks at 0.01 eV. Of that relaxation, 0.05 eV is the correction for the cell's size, mostly for the ions' polarisation beyond it. The motion and its forces are only those within the cell. By the forces that set off that motion, the phonons' mean energy is 11 meV, and so the Huang–Rhys factor is 141. That makes the band 0.30 eV wide at half its height in the cold, and 0.67 eV at 300 K. The two states' parabolas cross 0.00 eV up, which is the classical barrier to capture without light. Any error in HSE06's gap passes into these energies. This capture is at the level (0/−1), 1.04 eV above the valence-band top and 1.55 eV below the conduction-band bottom. That isn't among the levels above, since the state at a charge of 0 misses being stable by 0.46 eV where it comes nearest. In that state, with one unpaired electron and 47% of the atoms' spin on one Zn, it has 2 Mg at 1.89 Å, where Te had 2 Zn at 2.64 Å and 2 Mg at 2.77 Å (of which 2 Zn are now 3.25 to 3.81 Å away), and lies 1.2 Å off the site. Stiff modes rule the phonons' mean energy, so the Huang–Rhys factor is a lower bound. By these energies so much of what the capture frees goes to phonons that it would hardly give light, so its peak and width are only for information. In our tests in GaN, this method's emission peaks were 0.15 to 0.9 eV too low.", "The size correction reaches 2.1 eV, so the energy at a charge of −3 is less sure. Only the nearest neighbours are listed, so longer bonds may be left out. HSE06 often makes so wide a gap too narrow, by a few tenths of an eV or, in the widest, by over 2 eV, so levels may lie further from one edge or both than is given, and one just inside the true gap may be missed. The edges' error also passes into the formation energies of charged states, and of those with a shallow or localised carrier."]}, "run_times": {"this_property": ["Our DFT code, r²SCAN single point, 2 runs (12 atoms): 14 s (3×3×3 k-mesh) and 23 s (5×5×5 k-mesh) on 4 vCPUs.", "Our DFT code, r²SCAN single point with band energies, 3 runs (12 atoms): from 13 s (3×3×3 k-mesh, bands at 5 k-points) to 76 s (4×4×4 k-mesh, bands at 4 k-points) on 4 vCPUs, summing to 1.9 min.", "Our DFT code, HSE06 single point with band energies (12 atoms, 3×3×3 k-mesh, bands at 3 k-points): 2.2 min on 16 vCPUs (AMD EPYC).", "Our DFT code, r²SCAN DFPT Γ-point phonons, permittivity and Born charges with their ground state (12 atoms, 36 k-points, 6×6×6 k-mesh for the density and further k-points of its own for the field's response): 9 s on one H100 GPU.", "pydefect, finite-size charge corrections, 33 runs: 2 to 3 s each on 4 vCPUs, summing to 67 s.", "Its runs, timed or not, include those on the perfect crystal, and any on an element, but not those behind its hull of competing phases."]}}